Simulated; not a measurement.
{"formula": "Pd11In5", "space_group": "P2/m", "property": "electric field gradients and quadrupole couplings", "method": {"name": "r²SCAN", "program": "our DFT code", "known_error": "In our tests on 74 crystals, 83 quadrupole couplings of various elements lay typically 10% from the measured ones, and within 25% four times in five, though small ones can be far off."}, "notes": ["The gradients are for atoms at rest. Vzz is the tensor's principal value of largest size. A coupling is the size of eQVzz/h, for the isotope's tabulated quadrupole moment Q (Stone, IAEA, INDC(NDS)-0833, 2021). A site's number counts its element's sites in the structure's order.", "Spin–orbit coupling is left out, which can move the gradients at and beside In. In our tests it moved some heavy elements' by next to nothing, and Bi's in Bi₂Se₃ by over half."], "caution": "Some of these results are doubtful; see the notes after them.", "values": {"sites": {"Pd1": {"Vzz_1e21_V_per_m2": -5.34, "asymmetry": 0.03, "isotope": "105Pd", "quadrupole_coupling_size_MHz": 85.2, "highest_NQR_line_MHz": 25.6}, "Pd2": {"Vzz_1e21_V_per_m2": -7.83, "asymmetry": 0.7, "isotope": "105Pd", "quadrupole_coupling_size_MHz": 125, "highest_NQR_line_MHz": 34.8}, "Pd3": {"Vzz_1e21_V_per_m2": -5.55, "asymmetry": 0.21, "isotope": "105Pd", "quadrupole_coupling_size_MHz": 88.6, "highest_NQR_line_MHz": 26.4}, "Pd4": {"Vzz_1e21_V_per_m2": -5.54, "asymmetry": 0.45, "isotope": "105Pd", "quadrupole_coupling_size_MHz": 88.4, "highest_NQR_line_MHz": 25.6}, "Pd5": {"Vzz_1e21_V_per_m2": -6.43, "asymmetry": 0.42, "isotope": "105Pd", "quadrupole_coupling_size_MHz": 103, "highest_NQR_line_MHz": 29.8}, "Pd6": {"Vzz_1e21_V_per_m2": -5.71, "asymmetry": 0.24, "isotope": "105Pd", "quadrupole_coupling_size_MHz": 91.1, "highest_NQR_line_MHz": 27.0}, "Pd7": {"Vzz_1e21_V_per_m2": -5.84, "asymmetry": 0.62, "isotope": "105Pd", "quadrupole_coupling_size_MHz": 93.1, "highest_NQR_line_MHz": 26.2}, "In1": {"Vzz_1e21_V_per_m2": 9.98, "asymmetry": 0.93, "Vzz_axis": "at 87° to its shortest bond (to Pd)", "isotope": "115In", "quadrupole_coupling_size_MHz": 186, "highest_NQR_line_MHz": 28.8}, "In2": {"Vzz_1e21_V_per_m2": 3.61, "asymmetry": 0.17, "Vzz_axis": "at 50° to its shortest bond (to Pd)", "isotope": "115In", "quadrupole_coupling_size_MHz": 67.4, "highest_NQR_line_MHz": 11.2}, "In3": {"Vzz_1e21_V_per_m2": 0.68, "asymmetry": 0.51, "Vzz_axis": "at 27° to its shortest bond (to Pd)", "isotope": "115In", "quadrupole_coupling_size_MHz": 12.6, "highest_NQR_line_MHz": 2.06}}}, "structure": {"cell": {"a": 5.657, "b": 4.102, "c": 11.295, "beta": 93.25}, "sites": [["Pd", "1a", 0, 0, 0], ["Pd", "1c", 0, 0, 0.5], ["Pd", "1d", 0.5, 0, 0], ["Pd", "2m", 0.0349, 0, 0.2475], ["Pd", "2m", 0.4701, 0, 0.7459], ["Pd", "2n", 0.238, 0.5, 0.8799], ["Pd", "2n", 0.2854, 0.5, 0.3835], ["In", "1g", 0.5, 0, 0.5], ["In", "2n", 0.2003, 0.5, 0.6416], ["In", "2n", 0.2658, 0.5, 0.1256]], "relaxed_in": "r²SCAN", "starting_structure": "a guess, made by putting other elements into another crystal's structure, and relaxing or resizing it with learned potentials"}, "ground_state": {"method": "r²SCAN", "program": "our DFT code", "energy_above_hull_meV_per_atom": 7, "magnetic_order": "none"}, "notes_on_the_results": {"notes": ["At In3, a coarser mesh of k-points changes the gradient by 10%.", "By Löwdin's projections, In1's p orbital along the axis of Vzz holds 0.64 electrons, and the two across it 0.77 each on average; In2's p orbital along the axis of Vzz holds 0.65 electrons, and the two across it 0.68 each on average; In3's p orbital along the axis of Vzz holds 0.66 electrons, and the two across it 0.66 each on average. These counts move charge from anions to cations, so they compare only between sites with like neighbours, and to about 0.03 electron. In our tests an imbalance of under 0.2 electron followed the gradient poorly.", "The gradient at Pd1, Pd2, Pd3, Pd4, Pd5, Pd6 and Pd7 is what is left of large parts that cancel. In our repeats of gradients over 0.3 × 10²¹ V/m² that passed our other checks, our DFT code's and VASP's sizes differed by over a quarter at 3 of 36 sites of Pd and 12 of 55 of Pt.", "At Pd1, Pd2, Pd3, Pd4, Pd5, Pd6 and Pd7, a coarser mesh of k-points may change the gradient by up to a quarter, or by 0.04 × 10²¹ V/m² where it is small.", "Where the asymmetry is near 1, Vzz's sign and axis say little."]}, "run_times": {"this_property": ["Our DFT code, r²SCAN single point with electric field gradients, 2 runs (16 atoms): 27 s (360 k-points) and 31 s (704 k-points) on 16 vCPUs (AMD EPYC).", "Our DFT code, r²SCAN single point (16 atoms, 360 k-points): 33 s on 16 vCPUs (AMD EPYC).", "Together these used 24 vCPU-minutes."]}}